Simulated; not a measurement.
{"formula": "BaSO4", "space_group": "Pnma", "property": "Bader charges", "method": {"name": "r²SCAN, with Bader's analysis of the density", "program": "our DFT code", "known_error": "In our tests on over 100 crystals, our DFT code's and VASP's mean charges of an element differed by 0.01 e in the median, and by about 0.3 e at most, in perchlorates, where our DFT code's match a calculation with all the electrons."}, "notes": ["A Bader charge is not an oxidation state: in a salt it's usually smaller, and in an alloy it also counts how the atoms share the space.", "Our own script averages the atoms' charges, and gives any maximum of the density on a bond between two like atoms of a non-metal or metalloid to those atoms.", "The remaining notes are on the crystal's structure and ground state.", "The gap in r²SCAN is typically 20 to 30% too narrow, by our tests."], "caution": "The crystal's structure or ground state is in some doubt; see the notes after the results.", "structure": {"cell": {"a": 8.906, "b": 5.453, "c": 7.176}, "sites": [["Ba", "4c", 0.1846, 0.25, 0.1577], ["S", "4c", 0.0635, 0.25, 0.6906], ["O", "4c", 0.1852, 0.25, 0.5503], ["O", "4c", 0.4136, 0.25, 0.8942], ["O", "8d", 0.0807, 0.029, 0.8115]], "relaxed_in": "r²SCAN", "starting_structure": "a measured one from the Crystallography Open Database"}, "values": {"mean_charges_e": {"Ba": 1.73, "S": 4.07, "O": -1.45}, "mean_basin_volumes_Å3": {"Ba": 23.4, "S": 3.4, "O": 15.1}}, "ground_state": {"method": "r²SCAN", "program": "our DFT code", "energy_above_hull_meV_per_atom": 0, "magnetic_order": "none"}, "notes_on_the_results": {"notes": ["The remaining notes are on the crystal's structure and ground state.", "Learned potentials relaxed some other structures of this formula and put them higher, and DFT didn't calculate them, so one may still be lower."]}, "run_times": {"this_property": ["Our DFT code, r²SCAN single point with Bader charges (24 atoms, 120 k-points): 7 s on 16 vCPUs (AMD EPYC)."]}}